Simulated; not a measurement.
{"formula": "Ca4YO(BO3)3", "space_group": "Cm", "property": "band gap under pressure", "method": {"name": "r²SCAN, from cells of slightly less and more volume with the shape and atoms relaxed, at 0 K", "program": "dft", "known_error": "In our tests of r²SCAN on nine mostly stiff crystals without moments, the gap's dE/d ln V was on average 1.0 eV from the measured one and its dE/dP 7 meV per GPa, though a soft crystal's error per GPa can be many times that."}, "notes": ["The remaining notes are on the crystal's structure and ground state.", "The gap in r²SCAN is typically 20 to 30% too narrow, by our tests."], "values": {"gap_slope_with_pressure_meV_per_GPa": 52.7, "gap_slope_with_log_volume_eV": -5.77, "least_direct_gap_slope_with_log_volume_eV": -5.77, "hydrostatic_bulk_modulus_GPa": 109}, "structure": {"cell": {"a": 8.056, "b": 15.989, "c": 3.524, "beta": 101.22}, "sites": [["Ca", "4b", 0, 0.1121, 0], ["Ca", "4b", 0.1206, 0.317, 0.326], ["Y", "2a", 0.3615, 0, 0.6756], ["B", "2a", 0.7316, 0, 0.3722], ["B", "4b", 0.3081, 0.194, 0.7538], ["O", "2a", 0.1898, 0, 0.0958], ["O", "2a", 0.557, 0, 0.2762], ["O", "4b", 0.1494, 0.1729, 0.5569], ["O", "4b", 0.3179, 0.4254, 0.4201], ["O", "4b", 0.3297, 0.2684, 0.9514], ["O", "4b", 0.4442, 0.1411, 0.7492]], "relaxed_in": "r²SCAN", "starting_structure": "a calculated one from the Materials Project"}, "ground_state": {"method": "r²SCAN", "program": "dft", "energy_above_hull_meV_per_atom": 2, "band_gap_eV": 5.14, "magnetic_order": "none"}, "notes_on_the_results": {"notes": ["With 2% less and more volume (steps of 0.02 in ln V), and the shape and atoms relaxed, the pressure changes by +2.29 and −2.09 GPa, which is a bulk modulus of 109 GPa. Each 1% of volume changes a by 0.31%, b by 0.33% and c by 0.37%, and the angles too.", "The r²SCAN gap changes by +115 meV when squeezed and by −116 meV when stretched, so dE/d ln V is −5.77 eV and dE/dP is 52.7 meV per GPa.", "The gap stays direct, so the least direct gap has nearly the same slope."]}, "run_times": {"this_property": ["r²SCAN relaxation in a fixed cell, 7 runs (18 atoms, 192 k-points): from 19 s (3 steps) to 37 s (5 steps) on 16 vCPUs (AMD EPYC), summing to 3.4 min.", "r²SCAN single point with band energies, 3 runs (18 atoms, 48 k-points): from 10 s (bands at 51 k-points) to 20 s (bands at 64 k-points) on 16 vCPUs (AMD EPYC), summing to 42 s.", "Together these used 66 vCPU-minutes."]}}